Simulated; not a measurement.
{"formula": "ScHf3N2", "space_group": "P-3m1", "property": "plasma frequency and Fermi velocity", "method": {"name": "r²SCAN", "program": "The DFT code and BoltzTraP2 26.3.1", "known_error": "In our tests on 28 metals, its plasma frequencies missed the measured ones by 13% in the median and were mostly too high, most of all in the magnets Fe and FeSn, at 1.7 and 2.6 times the measured."}, "notes": ["BoltzTraP2 interpolated the bands from 368 irreducible k-points. The sums over the Fermi surface are at 300 K, without spin–orbit coupling. The plasma frequency is Drude's, unscreened. All electrons are taken to have one mean free path λ, which isn't calculated. Correlations that make electrons heavier are left out."], "values": {"plasma_frequency_eV": 3.34, "rms_fermi_velocity_1e5_m_per_s": 2.86, "resistivity_times_mean_free_path_1e-16_ohm_m2": 14.1, "lowest_plasma_frequency_eV": 3.14, "highest_plasma_frequency_eV": 3.43, "resistivity_times_mean_free_path_along_best_axis_1e-16_ohm_m2": 13.2, "resistivity_times_mean_free_path_along_worst_axis_1e-16_ohm_m2": 16.5}, "structure": {"cell": {"a": 6.456, "c": 5.189}, "sites": [["Sc", "2d", "1/3", "2/3", 0.2448], ["Hf", "6i", 0.1671, 0.8329, 0.7602], ["N", "1a", 0, 0, 0], ["N", "3e", 0.5, 0, 0]], "relaxed_in": "r²SCAN", "starting_structure": "a calculated one from the Alexandria database"}, "ground_state": {"method": "r²SCAN", "program": "dft", "energy_above_hull_meV_per_atom": 100, "magnetic_order": "none"}, "notes_on_the_results": {"notes": ["The plasma frequency is 3.43 eV in the ab plane and 3.14 along c, with a root mean square of 3.34. On their own k-mesh, these sums have 0.81 states per eV and atom at the Fermi level.", "The resistivity times λ is 13.2 × 10⁻¹⁶ Ω m² in the ab plane and 16.5 along c, with a harmonic mean of 14.1."]}, "run_times": {"this_property": ["r²SCAN single point with band energies (12 atoms, 252 k-points, bands at 56 k-points): 29 s on 4 vCPUs (AMD EPYC).", "r²SCAN single point with band energies, 4 runs (12 atoms, 252 k-points): from 12 s (bands at 146 k-points) to 26 s (bands at 320 k-points) on 16 vCPUs (AMD EPYC), summing to 81 s.", "BoltzTraP2, band interpolation and Boltzmann transport, 3 runs (12 atoms, 7 bands): from 3 s (56 irreducible k-points) to 4 s (368 irreducible k-points) on 4 vCPUs (Intel Xeon), summing to 10 s.", "Together these used 24 vCPU-minutes."]}}